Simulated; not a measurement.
{"formula": "Bi2NiGaO6", "space_group": "R3", "property": "relaxed structure and formation energy", "method": {"name": "r²SCAN+U (U = 2.4 eV on Ni)", "program": "dft", "known_error": "On oxides and halides with a U in our tests, it missed measured formation enthalpies by 0.03 eV per atom and volumes by 1% on average. Its competing phases and elements may have used one too. Put on one zero, their energies agreed within 0.13 meV per atom in nine of ten, but about one magnetic run in fifty ended in another state."}, "notes": ["A learned potential took the relaxation's first steps, and DFT finished it. No distortion of lower symmetry was looked for, except any that an order of spins or orbitals brings, so the crystal may be unstable against one.", "The values with spin–orbit coupling rest on a further run, with no atom moved and the spins started along c. All the others leave it out. In our tests on four compounds of Pb, formation energies lay 0.12 eV per atom below measured enthalpies on average without the coupling, and 0.03 below with it.", "The hull is built from a list of measured and predicted phases of these elements, in the same method. Most of those were relaxed by a learned potential and then loosely by DFT, which in a few left the potential's cell as it was.", "The energies of the metals with a U, and of O₂, F₂ and Cl₂, each have a shift that is fitted to measured formation enthalpies.", "A label such as Bi1 counts that element's sites, in the structure's order.", "Our list of phases has no other structure of this formula, so none was compared.", "Its gap is called direct or indirect in the zone of the magnetic cell, which is twice as large as the crystal's primitive cell and folds its bands.", "In our tests on oxides of divalent Mn or Ni, the gap in r²SCAN with a U was mostly too narrow, by up to 1.8 eV.", "r²SCAN+U can choose the wrong magnetic order, or give one to a crystal that really has none."], "caution": "Some of these results are doubtful; see the notes after them.", "values": {"formation_energy_eV_per_atom": -1.425, "energy_above_hull_meV_per_atom": 91, "band_gap_eV": 0.39, "gap_is_direct": false, "least_direct_gap_eV": 0.57, "density_g_per_cm3": 8.73, "volume_Å3_per_atom": 12.22, "magnetic_order": "antiferromagnetic", "kind_of_order_is_decided_in_this_method": false, "net_moment_μB_per_formula_unit": 0.0, "formation_energy_with_spin_orbit_eV_per_atom": -1.329, "band_gap_with_spin_orbit_eV": 0.38, "dimensions_of_bonding": 3, "is_polar": true, "nearest_neighbours_Å": {"Ga–O": 1.93, "Ni–O": 2.05, "Bi–O": 2.26}, "neighbours": {"Bi1": "6 O (3 at 2.26 and 3 at 2.31 Å)", "Bi2": "6 O (3 at 2.34 and 3 at 2.41 Å)", "Ni": "6 O (3 at 2.05 and 3 at 2.12 Å) [NiO₆ octahedron, angles 81 to 100°]", "Ga": "6 O (3 at 1.93 and 3 at 2.08 Å) [GaO₆ octahedron, angles 81 to 100°]", "O1": "1 Ni at 2.05 Å, 1 Ga at 2.08 Å and 2 Bi at 2.31 and 2.34 Å", "O2": "1 Ga at 1.93 Å, 1 Ni at 2.12 Å and 2 Bi at 2.26 and 2.41 Å"}, "shortest_distances_of_other_pairs_Å": {"Bi–Ni": 3.02, "Bi–Ga": 3.12, "Bi–Bi": 3.89, "Ni–Ga": 3.93}, "lowest_mixture_of_other_formulas": [{"formula": "Bi4O7", "space_group": "P-1", "share_of_atoms": 0.55, "formation_energy_eV_per_atom": -1.291, "structure_is_from": "the Materials Project"}, {"formula": "NiGa2O4", "space_group": "P4_122", "share_of_atoms": 0.35, "formation_energy_eV_per_atom": -1.951, "structure_is_from": "OQMD"}, {"formula": "NiO", "space_group": "Fm-3m", "share_of_atoms": 0.1, "formation_energy_eV_per_atom": -1.234, "structure_is_from": "the Materials Project"}], "energy_above_that_mixture_meV_per_atom": 91}, "structure": {"cell": {"a": 5.507, "c": 13.96}, "sites": [["Bi", "3a", 0, 0, 0], ["Bi", "3a", 0, 0, 0.4935], ["Ni", "3a", 0, 0, 0.216], ["Ga", "3a", 0, 0, 0.7169], ["O", "9b", 0.0813, 0.7203, 0.2852], ["O", "9b", 0.0963, 0.3469, 0.7818]], "relaxed_in": "r²SCAN+U (U = 2.4 eV on Ni)", "before_relaxation": {"source": "a calculated one from the Alexandria database", "space_group": "R3", "cell": {"a": 5.564, "c": 14.234}, "sites": [["Bi", "3a", 0, 0, 0], ["Bi", "3a", 0, 0, 0.4936], ["Ni", "3a", 0, 0, 0.2145], ["Ga", "3a", 0, 0, 0.7155], ["O", "9b", 0.0771, 0.7166, 0.2837], ["O", "9b", 0.0911, 0.3464, 0.7801]]}}, "notes_on_the_results": {"notes": ["Through its 6 O, Bi1 shares a face with 1 Ni, edges with 3 Ga, and corners with 6 Bi (Bi–O–Bi 113 to 118°) and 3 Ni. Through its 6 O, Bi2 shares a face with 1 Ga, edges with 3 Ni, and corners with 6 Bi (Bi–O–Bi 113 to 118°) and 3 Ga. Through its 6 O, Ni shares a face with 1 Bi, edges with 3 Bi, and corners with 3 Bi and 6 Ga. Through its 6 O, Ga shares a face with 1 Bi, edges with 3 Bi, and corners with 3 Bi and 6 Ni.", "The formation energy is relative to rhombohedral Bi, Ni's fitted energy, α-Ga and O₂'s fitted energy.", "The magnetic order is undecided, since the states that were compared may fill their orbitals differently.", "Occupations of the d shells' natural orbitals, out of 1 for each spin, with U = 2.4 eV on Ni: Ni, majority 1.00 × 3, 0.99 × 2 and minority 0.99 × 2, 0.98, 0.15 × 2.", "The electrons with a U may settle in several states, and this is the lowest that a search found in this cell.", "Spin–orbit coupling changes the gap by at most a third, and on average narrows the direct gaps by under a third of the least one, so the bands are taken not to be inverted by it."]}, "run_times": {"relaxation_and_ground_state": ["The learned potential PET-OMat, first guess at the structure, which DFT may not use (10 atoms): 10 s on 4 vCPUs (AMD EPYC).", "r²SCAN+U single point, 6 runs: from 9 s (10 atoms, 4×4×4 k-mesh, spin-polarised) to 15 s (10 atoms, 6×6×6 k-mesh, spin-polarised, light settings) on 4 vCPUs (AMD EPYC), summing to 72 s.", "r²SCAN+U single point, 6 runs (spin-polarised): from 10 s (20 atoms, 108 k-points, light settings) to 43 s (20 atoms, 168 k-points) on 16 vCPUs (AMD EPYC), summing to 2.5 min.", "r²SCAN+U search for the lowest filling of the orbitals, 2 runs (spin-polarised, light settings): 11 s (10 atoms, 25 k-points) and 13 s (20 atoms, 12 k-points) on 4 vCPUs (AMD EPYC).", "r²SCAN+U relaxation, 2 runs (spin-polarised): 25 s (10 atoms, 7×7×7 k-mesh, 8 steps) and 64 s (20 atoms, 90 k-points, 7 steps) on 16 vCPUs (AMD EPYC).", "r²SCAN+U single point with band energies, 4 runs (20 atoms, spin-polarised): from 20 s (60 k-points, bands at 15 k-points) to 1.7 min (168 k-points, bands at 286 k-points) on 16 vCPUs (AMD EPYC), summing to 3.5 min.", "r²SCAN+U+SOC single point with band energies, 2 runs (20 atoms, 60 k-points): 3.0 min (bands at 15 k-points) and 34 min (with a search for the band edges over many further k-points) on 16 vCPUs (AMD EPYC).", "Together these used 12 vCPU-hours."]}}